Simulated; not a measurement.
{"formula": "BaCu2SiTe4", "space_group": "I222", "property": "electronic permittivity and Born charges", "method": {"name": "HSE06 perturbation theory, with the ions held, on the structure from r²SCAN+rVV10", "program": "dft", "known_error": "In our tests of HSE06 on 19 crystals without moments, the electronic permittivity was typically 2% from the measured one, and at worst 35% too low."}, "notes": ["HSE06, or a U, can also open a gap in a crystal that is really a metal, and an insulator's response then doesn't apply to it.", "The structure's stability wasn't tested in HSE06.", "The remaining notes are on the crystal's structure and ground state.", "The ground state's two gaps alone don't show whether spin–orbit coupling has inverted the bands.", "r²SCAN+rVV10 puts Cu's and Ag's filled d levels too high, so such a compound's gap is typically 0.6 to 1.1 eV too narrow, and can close."], "caution": "Some of these results are doubtful; see the notes after them.", "structure": {"cell": {"a": 6.984, "b": 8.055, "c": 8.692}, "sites": [["Ba", "2a", 0, 0, 0], ["Cu", "4j", 0, 0.5, 0.1469], ["Si", "2c", 0, 0, 0.5], ["Te", "8k", 0.2126, 0.1805, 0.6657]], "relaxed_in": "r²SCAN+rVV10", "starting_structure": "a calculated one from the Alexandria database"}, "values": {"electronic_permittivity": null, "refractive_index": null, "principal_refractive_indices": null, "birefringence": null, "reflectance_below_the_gap": null, "electronic_polarisability_Å3_per_formula_unit": null, "electronic_permittivity_tensor": null, "born_charges_e": null}, "ground_state": {"method": "r²SCAN+rVV10", "program": "dft", "energy_above_hull_meV_per_atom": 84, "magnetic_order": "none"}, "notes_on_the_results": {"notes": ["The numbers that follow are only as calculated, and are too unsure to count as results. The response to a field didn't converge with the k-points of our usual mesh, and no finer one was run.", "Electronic permittivity ε∞, with the ions held: 7.90 along a, 6.66 along b and 6.76 along c, with a mean of 7.11. Well below the gap and above the vibrations, the mean gives a refractive index of 2.666, and the birefringence is 0.229.", "Born charges in e, as means over directions: Ba +2.70 (principal values +2.14, +2.95 and +3.02), Cu +0.88 (principal values +0.72, +0.80 and +1.11), Si +2.17 (principal values +1.72, +2.09 and +2.71), Te −1.66 (principal values −2.08, −1.72 and −1.17).", "The crystal has no gap in r²SCAN+rVV10, and a separate run found one of 0.55 eV in HSE06. Band gap in HSE06, with spin–orbit coupling: 0.58 eV, against 0.55 eV without it.", "Where the gap without exact exchange is narrow or closed, as it is here, HSE06's electronic permittivity can be far off.", "Spin–orbit coupling may invert the bands, and these values, which leave it out, could then be far off."]}, "run_times": {"this_property": ["HSE06 single point (8 atoms, 32 k-points): 10 s on 16 vCPUs (AMD EPYC).", "HSE06 DFPT permittivity and Born charges with their ground state (8 atoms, 32 k-points): 18 min on 16 vCPUs (Intel Xeon).", "Together these used 5.0 vCPU-hours."]}}